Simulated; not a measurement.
{"material": "amorphous SiO₂/largely crystalline HfO₂ with an oxide layer of 50% Lu and 50% Mg", "family": "dipole layers between amorphous silica and largely crystalline hafnia", "design": {"dopant": "Mg", "codopant": "Lu", "share": 50}, "added_cations_1e14_per_cm2": {"Lu": 3.63, "Mg": 3.63}, "method": "Learned potentials made this structure. NEP89 quenched the two films, and PET-MAD relaxed them, and then, with every mass set to 25 u, melted the middle of the stack at 5000 K, held it at 3200 K for 4.5 ps, cooled it to 1400 K in 9 ps and then to 100 K, and relaxed it. r²SCAN at 500 eV (PAW, Γ point, dipole correction) then relaxed it for up to 12 steps, towards 0.12 eV/Å. Atoms tagged 0 stayed where the potentials put them, and those tagged 2 moved as one body. The undoped stacks' and crystalline oxides' values were calculated beforehand in the DFT code, with the same PAW files. A threshold shift is the vacuum step of a blank, which is the same stack with a layer of HfO₂, less this stack's.", "check_against_measurements": "This method missed its check: for six elements, differences between mean shifts were 0.32 V off, where 0.25 was allowed and predicting no change gives 0.44. That supports a large change's direction, and not its size. The other quantities are unchecked. No measured shift was compared for Lu.", "limits": "There is no silicon channel, gate metal or fixed charge, and the layer was put at the interface by hand. The potentials have no explicit long-range electrostatics. PET-MAD's energies favour large dipoles more than r²SCAN's do, so it probably exaggerates differences between layers. The slab's free faces can set its gap. The melt's height is fixed by an assumed volume for each oxide, which the added thickness mostly repeats.", "note": "This is one small glass. Its step scatters from glass to glass by 0.6 to 1.2 V, depending on the layer, so only the mean of many is a prediction. A state's shares are as the DFT code divides it among the atoms, and another division would give other shares.", "zero_of_the_shifts": "The blank only adds HfO₂ to HfO₂, which should shift nothing, yet its vacuum step lies 0.26 ± 0.05 V from that of the stack with no layer, for an unknown cause. So the zero of these shifts is unsure by about that much, and those from the blank were mostly more negative than the measured ones.", "threshold_shift_of_all_cells_V": {"mean": -0.289, "standard_error": 0.077, "cells": 128, "mean_from_the_stack_with_no_layer": -0.025}, "r2SCAN": {"vacuum_step_hafnia_less_silica_eV": -0.056, "slab_gap_eV": 3.754, "highest_filled_state_shares": {"Si": 0.0, "O": 0.95, "Hf": 0.05, "Mg": 0.0, "Lu": 0.0}, "lowest_empty_state_shares": {"Si": 0.07, "O": 0.6, "Hf": 0.2, "Mg": 0.05, "Lu": 0.08}, "threshold_shift_V": -1.965, "largest_force_left_eV_per_angstrom": 0.078, "dopants": {"Lu": {"effective_coordination_number": 4.96, "oxygen_bond_angstrom": 2.203, "share_of_its_oxygens_on_Si": 0.53, "share_of_its_oxygens_on_Hf": 0.58}, "Mg": {"effective_coordination_number": 4.33, "oxygen_bond_angstrom": 2.015, "share_of_its_oxygens_on_Si": 0.33, "share_of_its_oxygens_on_Hf": 0.67}}, "Si_O_Si_bridges": 42, "oxygens_on_one_Si": 12, "O_O_bonds": 0}, "structure_from_the_learned_potentials": {"cell_angstrom": [10.5, 10.5, 29.0], "elements": "Si O O Si O O Si O O O O O O O O O O O Si Si O Si O O O O Si Si O O Si O O Si Si O Si O Si Si O O O O Si Si O O O O O O O Si Si O O O Si Si Si O O Si O O O Si O O O Si O Hf Hf O Hf O O O Hf O O Hf O O O O O O Hf Hf Hf O O O O Hf O Hf Hf O O Hf Hf O O Hf O Hf Hf O Hf O Hf O Hf O O O O O Hf O O Hf O O O Hf O O O O O O O O O O O Hf O Hf Mg Mg O O Lu Lu Mg O O O Lu Mg O O O Lu O O", "tags": "110110010111001001101111011001000100010100000111100100100011011010001010111222122112212221121211222211121221122221121111221122121121211221221112111111111111111111", "positions_angstrom": [[5.18, 9.68, 11.18], [3.808, 6.647, 10.004], [6.627, 9.704, 5.62], [1.379, 5.089, 12.309], [7.642, 5.195, 13.238], [6.718, 4.893, 7.814], [4.509, 2.993, 8.527], [5.873, 2.943, 9.387], [7.6, 8.615, 7.911], [2.685, 5.866, 12.878], [8.074, 5.742, 15.716], [6.486, 7.216, 9.859], [5.556, 5.339, 5.476], [1.045, 4.351, 6.137], [3.997, 9.764, 10.079], [8.348, 3.036, 8.477], [1.243, 9.675, 5.75], [7.606, 4.552, 10.476], [0.251, 7.894, 12.339], [0.204, 8.68, 6.527], [9.172, 0.349, 14.218], [8.587, 9.362, 13.887], [5.722, 6.628, 14.544], [0.742, 8.154, 10.812], [4.457, 6.346, 7.596], [9.657, 3.279, 15.237], [5.216, 6.794, 10.803], [7.862, 9.688, 6.696], [9.864, 2.401, 6.44], [0.126, 6.243, 12.492], [4.021, 10.445, 8.636], [7.293, 3.114, 6.028], [2.915, 6.08, 5.503], [1.095, 3.226, 10.079], [3.371, 5.82, 8.659], [4.822, 3.277, 6.947], [7.117, 3.914, 9.057], [2.113, 2.009, 10.535], [1.555, 5.878, 6.393], [6.84, 4.463, 11.927], [3.652, 4.265, 9.076], [3.831, 10.454, 5.516], [1.917, 5.953, 7.974], [3.85, 1.557, 8.726], [6.113, 4.17, 6.475], [0.805, 1.171, 11.097], [6.564, 2.982, 12.427], [4.457, 1.668, 14.606], [5.086, 8.118, 11.809], [1.891, 1.73, 6.369], [5.171, 9.845, 7.655], [5.558, 5.477, 11.671], [8.015, 0.734, 7.185], [0.844, 2.901, 6.873], [6.801, 5.496, 14.681], [9.223, 9.119, 6.018], [2.683, 10.059, 7.801], [0.941, 3.118, 8.487], [10.413, 9.029, 9.704], [7.364, 8.549, 9.51], [2.395, 0.167, 6.314], [1.282, 8.392, 13.474], [9.303, 8.529, 12.691], [8.362, 2.306, 7.006], [0.194, 0.055, 10.121], [4.749, 7.971, 5.597], [0.517, 7.113, 6.135], [4.431, 6.442, 5.982], [8.894, 8.559, 10.014], [0.293, 8.938, 8.134], [1.446, 4.674, 10.728], [5.069, 9.499, 6.055], [1.113, 0.747, 12.597], [5.825, 2.159, 19.348], [8.995, 2.022, 19.388], [3.656, 9.131, 21.704], [4.773, 7.383, 21.993], [6.138, 0.38, 23.465], [4.338, 4.808, 17.111], [3.654, 5.636, 21.705], [4.771, 0.382, 21.99], [9.833, 3.824, 19.893], [1.318, 1.069, 15.218], [7.437, 9.125, 23.094], [3.656, 2.134, 21.703], [7.445, 9.345, 17.518], [8.906, 5.629, 21.705], [6.182, 2.126, 21.507], [8.581, 0.376, 23.516], [9.699, 6.018, 17.735], [2.65, 7.249, 14.374], [2.188, 9.13, 23.098], [1.11, 2.215, 16.849], [3.332, 3.883, 23.517], [7.449, 3.203, 18.37], [2.172, 6.203, 18.651], [8.581, 3.874, 23.515], [4.77, 3.884, 21.991], [8.586, 7.377, 23.522], [7.433, 2.125, 23.091], [4.577, 3.052, 16.139], [7.007, 9.628, 13.598], [10.077, 0.395, 19.865], [2.185, 2.132, 23.093], [6.295, 9.169, 19.146], [0.889, 3.882, 23.467], [8.907, 9.125, 21.704], [3.582, 7.679, 18.266], [1.026, 4.071, 17.816], [10.025, 7.377, 21.996], [10.021, 3.877, 21.992], [0.936, 9.12, 21.514], [7.436, 5.626, 23.094], [7.41, 0.783, 19.377], [0.485, 9.19, 19.305], [3.337, 7.384, 23.524], [0.336, 5.49, 19.239], [1.865, 1.096, 18.125], [2.616, 3.34, 15.904], [9.989, 8.944, 17.599], [6.184, 9.123, 21.51], [6.144, 7.377, 23.467], [2.395, 5.198, 16.828], [3.206, 7.127, 16.348], [6.139, 3.88, 23.465], [2.185, 5.632, 23.097], [8.705, 8.515, 15.287], [0.932, 2.126, 21.509], [9.547, 1.849, 17.421], [8.034, 3.237, 16.413], [6.183, 5.627, 21.509], [3.742, 8.933, 14.288], [0.934, 5.626, 21.511], [5.14, 3.933, 19.88], [1.214, 5.979, 15.285], [3.331, 0.383, 23.515], [8.905, 2.124, 21.701], [4.724, 1.856, 17.67], [0.894, 7.376, 23.472], [0.89, 0.382, 23.466], [7.164, 7.154, 18.671], [8.496, 7.483, 17.202], [4.885, 7.386, 19.778], [10.021, 0.376, 21.992], [0.061, 1.9, 13.898], [6.046, 5.698, 19.541], [10.325, 2.508, 10.883], [4.898, 0.356, 19.868], [9.946, 5.217, 14.439], [2.883, 0.344, 13.887], [3.562, 0.253, 18.388], [7.255, 1.594, 15.779], [4.808, 9.224, 17.832], [10.289, 7.409, 19.895], [8.788, 0.01, 16.451], [5.543, 8.388, 13.82], [2.382, 9.089, 18.844], [4.885, 0.203, 12.361], [6.582, 9.754, 10.33], [6.313, 1.305, 13.657], [6.327, 4.014, 15.29], [0.743, 3.913, 13.216]]}, "structure_after_r2SCAN": {"cell_angstrom": [10.5, 10.5, 29.0], "elements": "Si O O Si O O Si O O O O O O O O O O O Si Si O Si O O O O Si Si O O Si O O Si Si O Si O Si Si O O O O Si Si O O O O O O O Si Si O O O Si Si Si O O Si O O O Si O O O Si O Hf Hf O Hf O O O Hf O O Hf O O O O O O Hf Hf Hf O O O O Hf O Hf Hf O O Hf Hf O O Hf O Hf Hf O Hf O Hf O Hf O O O O O Hf O O Hf O O O Hf O O O O O O O O O O O Hf O Hf Mg Mg O O Lu Lu Mg O O O Lu Mg O O O Lu O O", "tags": "110110010111001001101111011001000100010100000111100100100011011010001010111222122112212221121211222211121221122221121111221122121121211221221112111111111111111111", "positions_angstrom": [[5.166, 9.646, 11.175], [3.781, 6.654, 9.998], [6.627, 9.704, 5.62], [1.33, 5.044, 12.308], [7.588, 5.175, 13.219], [6.718, 4.893, 7.814], [4.509, 2.993, 8.527], [5.876, 2.942, 9.378], [7.6, 8.615, 7.911], [2.648, 5.809, 12.858], [7.99, 5.695, 15.7], [6.458, 7.187, 9.837], [5.556, 5.339, 5.476], [1.045, 4.351, 6.137], [3.994, 9.737, 10.06], [8.348, 3.036, 8.477], [1.243, 9.675, 5.75], [7.608, 4.548, 10.473], [0.217, 7.848, 12.328], [0.204, 8.68, 6.527], [9.13, 0.302, 14.178], [8.542, 9.32, 13.85], [5.63, 6.564, 14.498], [0.729, 8.102, 10.801], [4.457, 6.346, 7.596], [9.61, 3.246, 15.224], [5.193, 6.774, 10.795], [7.862, 9.688, 6.696], [9.864, 2.401, 6.44], [0.077, 6.2, 12.48], [4.021, 10.445, 8.636], [7.293, 3.114, 6.028], [2.915, 6.08, 5.503], [1.062, 3.191, 10.081], [3.371, 5.82, 8.659], [4.822, 3.277, 6.947], [7.117, 3.914, 9.057], [2.076, 1.967, 10.521], [1.555, 5.878, 6.393], [6.812, 4.442, 11.909], [3.652, 4.265, 9.076], [3.831, 10.454, 5.516], [1.917, 5.953, 7.974], [3.85, 1.557, 8.726], [6.113, 4.17, 6.475], [0.766, 1.135, 11.086], [6.54, 2.955, 12.39], [4.397, 1.642, 14.565], [5.068, 8.09, 11.805], [1.891, 1.73, 6.369], [5.171, 9.845, 7.655], [5.518, 5.433, 11.627], [8.015, 0.734, 7.185], [0.844, 2.901, 6.873], [6.73, 5.448, 14.657], [9.223, 9.119, 6.018], [2.683, 10.059, 7.801], [0.941, 3.118, 8.487], [10.395, 8.982, 9.705], [7.349, 8.515, 9.508], [2.395, 0.167, 6.314], [1.245, 8.339, 13.463], [9.269, 8.495, 12.652], [8.362, 2.306, 7.006], [0.149, 0.01, 10.126], [4.749, 7.971, 5.597], [0.517, 7.113, 6.135], [4.431, 6.442, 5.982], [8.882, 8.491, 9.999], [0.293, 8.938, 8.134], [1.402, 4.637, 10.722], [5.069, 9.499, 6.055], [1.066, 0.717, 12.585], [5.716, 2.155, 19.304], [8.893, 2.011, 19.366], [3.539, 9.132, 21.654], [4.656, 7.384, 21.943], [6.022, 0.381, 23.415], [4.293, 4.792, 17.056], [3.538, 5.637, 21.655], [4.654, 0.382, 21.94], [9.711, 3.834, 19.834], [1.261, 1.038, 15.214], [7.32, 9.126, 23.044], [3.539, 2.135, 21.653], [7.37, 9.332, 17.473], [8.79, 5.63, 21.655], [6.066, 2.127, 21.457], [8.464, 0.376, 23.466], [9.687, 6.013, 17.645], [2.626, 7.199, 14.352], [2.071, 9.131, 23.048], [1.027, 2.204, 16.84], [3.215, 3.884, 23.467], [7.344, 3.18, 18.315], [2.106, 6.2, 18.621], [8.464, 3.875, 23.464], [4.654, 3.885, 21.941], [8.469, 7.378, 23.472], [7.316, 2.126, 23.041], [4.49, 3.03, 16.093], [6.966, 9.594, 13.54], [9.965, 0.382, 19.814], [2.069, 2.133, 23.043], [6.206, 9.183, 19.101], [0.773, 3.883, 23.417], [8.791, 9.126, 21.654], [3.509, 7.685, 18.228], [0.981, 4.041, 17.816], [9.908, 7.378, 21.946], [9.904, 3.878, 21.941], [0.82, 9.121, 21.464], [7.319, 5.627, 23.044], [7.304, 0.767, 19.339], [0.406, 9.187, 19.277], [3.22, 7.385, 23.474], [0.266, 5.484, 19.204], [1.761, 1.067, 18.105], [2.538, 3.319, 15.883], [9.924, 8.945, 17.559], [6.067, 9.124, 21.46], [6.027, 7.378, 23.417], [2.345, 5.176, 16.821], [3.158, 7.103, 16.316], [6.023, 3.881, 23.415], [2.068, 5.633, 23.047], [8.632, 8.458, 15.239], [0.816, 2.126, 21.459], [9.468, 1.835, 17.394], [7.964, 3.196, 16.385], [6.067, 5.628, 21.459], [3.702, 8.898, 14.269], [0.817, 5.627, 21.461], [5.032, 3.928, 19.822], [1.19, 5.938, 15.247], [3.215, 0.384, 23.465], [8.788, 2.126, 21.651], [4.627, 1.84, 17.618], [0.777, 7.378, 23.422], [0.773, 0.383, 23.416], [7.107, 7.143, 18.646], [8.441, 7.466, 17.192], [4.804, 7.395, 19.729], [9.905, 0.377, 21.942], [0.005, 1.857, 13.897], [5.958, 5.696, 19.497], [10.282, 2.462, 10.85], [4.792, 0.354, 19.82], [9.896, 5.196, 14.456], [2.827, 0.307, 13.891], [3.468, 0.24, 18.352], [7.208, 1.552, 15.728], [4.729, 9.227, 17.778], [10.184, 7.406, 19.836], [8.737, -0.026, 16.423], [5.511, 8.359, 13.845], [2.3, 9.075, 18.816], [4.854, 0.183, 12.334], [6.573, 9.718, 10.329], [6.27, 1.286, 13.64], [6.258, 3.961, 15.238], [0.684, 3.872, 13.205]]}, "run_times": ["melt and quench of 2 cells with the learned potential PET-MAD, 64 runs (162 atoms): 2,270 to 4,951 s each on 4 vCPUs (AMD EPYC, Intel Xeon).", "r²SCAN relaxation, 128 runs (162 atoms): 87 to 965 s each on 16 vCPUs (AMD EPYC, Intel Xeon).", "HSE06 single point, 4 runs (162 atoms): 624 to 1,263 s each on 16 vCPUs (AMD EPYC, Intel Xeon)."]}